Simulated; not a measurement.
{"formula": "Zr2ON2", "space_group": "P1", "property": "refractive index and optical absorption", "method": {"name": "r²SCAN by independent particles, moved to HSE06's gap, without excitons, local fields, phonons or spin–orbit coupling", "program": "dft", "known_error": "In our tests on 54 crystals with direct gaps over 1.2 eV, it missed the refractive index measured below the gap by 3% on average, while Abbe numbers were about a quarter too high, and absorption near the edge was often only half the measured."}, "notes": ["The onsets share the error of HSE06's gap. In our tests on 150 semiconductors to which it gave 1 to 4 eV, HSE06 missed the measured gap by 0.3 eV on average, and was up to about 1 eV too narrow in ionic ones.", "The remaining notes are on the crystal's structure and ground state.", "The gap in r²SCAN is typically 20 to 30% too narrow, by our tests."], "values": {"refractive_index_at_long_wavelengths": 2.56, "electronic_permittivity": 6.57, "refractive_index_at_589_nm": 2.69, "refractive_index_at_589_nm_by_polarisation": {"at 13° from b": 2.67, "at 26° from a": 2.69, "at 36° from c": 2.71}, "birefringence_at_long_wavelengths": 0.03, "birefringence_at_589_nm": 0.037, "abbe_number": 16, "onset_of_direct_absorption_at_1_per_μm_eV": 3.43, "onset_above_band_gap_eV": 0.52, "onset_of_direct_absorption_at_10_per_μm_eV": 3.88, "direct_absorption_at_589_nm_per_μm": 0, "efficiency_of_an_ideal_solar_cell_0.5_μm_thick_by_direct_absorption_percent": 1.9}, "structure": {"cell": {"a": 8.762, "b": 8.778, "c": 8.803, "alpha": 109.57, "beta": 109.33, "gamma": 109.35}, "sites": [["Zr", "1a", 0, 0, 0], ["Zr", "1a", 0.0008, 0.4909, 0.4975], ["Zr", "1a", 0.0343, 0.7042, 0.246], ["Zr", "1a", 0.2158, 0.1814, 0.4654], ["Zr", "1a", 0.2426, 0.4533, 0.2082], ["Zr", "1a", 0.2614, 0.9633, 0.7174], ["Zr", "1a", 0.2931, 0.7507, 0.9748], ["Zr", "1a", 0.4719, 0.2232, 0.1897], ["Zr", "1a", 0.4891, 0.9302, 0.429], ["Zr", "1a", 0.5029, 0.4303, 0.9378], ["Zr", "1a", 0.5298, 0.7067, 0.7553], ["Zr", "1a", 0.7147, 0.6716, 0.4691], ["Zr", "1a", 0.7391, 0.4628, 0.715], ["Zr", "1a", 0.7434, 0.967, 0.2202], ["Zr", "1a", 0.7817, 0.2553, 0.9661], ["Zr", "1a", 0.9566, 0.2133, 0.684], ["O", "1a", 0.024, 0.495, 0.7665], ["O", "1a", 0.2011, 0.9498, 0.942], ["O", "1a", 0.2127, 0.1983, 0.7309], ["O", "1a", 0.4807, 0.708, 0.4915], ["O", "1a", 0.7447, 0.0012, 0.9894], ["O", "1a", 0.7614, 0.9263, 0.4537], ["O", "1a", 0.9709, 0.9159, 0.2025], ["O", "1a", 0.9745, 0.7437, 0.4821], ["N", "1a", 0.0096, 0.4548, 0.2529], ["N", "1a", 0.0227, 0.2201, 0.943], ["N", "1a", 0.2338, 0.6873, 0.1685], ["N", "1a", 0.2579, 0.2303, 0.2595], ["N", "1a", 0.2801, 0.7243, 0.7032], ["N", "1a", 0.2886, 0.9731, 0.4889], ["N", "1a", 0.4728, 0.4293, 0.6722], ["N", "1a", 0.4909, 0.4796, 0.1886], ["N", "1a", 0.5141, 0.6964, 0.9923], ["N", "1a", 0.518, 0.184, 0.9517], ["N", "1a", 0.5219, 0.0071, 0.2296], ["N", "1a", 0.7066, 0.1903, 0.6814], ["N", "1a", 0.7216, 0.4217, 0.4476], ["N", "1a", 0.7815, 0.5101, 0.9895], ["N", "1a", 0.7928, 0.7381, 0.7522], ["N", "1a", 0.9874, 0.2324, 0.4492]], "relaxed_in": "r²SCAN", "starting_structure": "a calculated one from the Materials Project"}, "ground_state": {"method": "r²SCAN", "program": "dft", "energy_above_hull_meV_per_atom": 0, "magnetic_order": "none"}, "notes_on_the_results": {"notes": ["Every transition is moved up by 0.71 eV, which makes the least direct gap 2.95 eV, as in HSE06. The band gap in HSE06 is 2.91 eV, and without phonons nothing is absorbed between the two.", "The transition across r²SCAN's least direct gap, at Γ, is weak: its Kane energy 2|p|²/m is 0.02 eV, as a mean over polarisations. The first transition at that point whose mean Kane energy is 1 eV or more lies 1.32 eV higher.", "Direct absorption that is under 1 per μm, but can still matter in a thick piece, begins at the least direct gap of 2.95 eV.", "Some polarisation reaches 1 per μm at 3.37 eV, and at 3.57 eV all of them do, a spread of 0.21 eV. The first polarisation lies at 45° from c and the last at 26° from a, 74° apart.", "Up to 10 eV, the mean ε₂, smoothed by 0.1 eV, has a peak of 8.1 at 5.0 eV.", "Sunlight (AM1.5G) offers 2.4 mA/cm² above the band gap of 2.91 eV, of which a film 500 nm thick on a mirror, with no reflection at its front, absorbs 0.8. With only the radiative loss of a perfect absorber with that gap, a film's efficiency would be 1.9%."]}, "run_times": {"this_property": ["HSE06 single point with band energies (40 atoms, 3×3×3 k-mesh, bands at 10 k-points): 4.1 min on 32 vCPUs (Intel Xeon).", "r²SCAN single point with independent-particle optics (40 atoms, 48 k-points, 354 bands, k·p interpolation between the k-points): 83 s on 16 vCPUs (AMD EPYC).", "r²SCAN single point with independent-particle optics (40 atoms, 48 k-points, 1 k-point for the optics, 136 empty bands): 42 s on 16 vCPUs (AMD EPYC).", "Together these used 2.8 vCPU-hours."]}}